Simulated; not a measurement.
{"formula": "NaNpO(PO4)", "space_group": "C2/c", "property": "band gap", "method": {"name": "HSE06, without phonons or spin–orbit coupling", "program": "dft", "known_error": "We have no test on such magnets, and in our tests on four magnetic dioxides of actinides HSE06 missed the measured gap by 0.3 eV on average."}, "notes": ["The least direct gap is taken within one spin.", "Spin–orbit coupling, which is left out, splits a partly filled f shell, and may change this gap markedly.", "Coordinates of k are in the reciprocal axes of the conventional cell.", "The remaining notes are on the crystal's structure and ground state.", "A partly filled 5f shell has several states in r²SCAN, and a calculation can end in one that is up to 0.1 eV per atom above the lowest, with another gap and another ranking of the magnetic orders.", "The ground state's moments on neptunium are the spins alone, without the orbital moments that spin–orbit coupling brings. The real moments on neptunium, and their order, may be quite different, or they may vanish.", "r²SCAN puts the filled 5f levels of neptunium too high and the empty ones too low, so the real gap may be much wider than r²SCAN's, as it was by 1.5 to 2 eV in our tests of three dioxides.", "r²SCAN can choose the wrong magnetic order, or give one to a crystal that really has none."], "caution": "The crystal's structure or ground state is in some doubt; see the notes after the results.", "structure": {"cell": {"a": 7.18, "b": 9.029, "c": 7.772, "beta": 113.69}, "sites": [["Na", "4e", 0, 0.3387, 0.25], ["Np", "4a", 0, 0, 0], ["P", "4e", 0, 0.6713, 0.25], ["O", "4e", 0, 0.0892, 0.25], ["O", "8f", 0.0954, 0.2298, 0.6444], ["O", "8f", 0.1618, 0.4314, 0.8908]], "relaxed_in": "r²SCAN", "starting_structure": "a calculated one from the Alexandria database"}, "values": {"band_gap_eV": 3.21, "gap_type": "indirect", "valence_top_at": "zone-boundary point k = (0, 1, 0)", "conduction_bottom_at": "Γ", "least_direct_gap_eV": 3.3, "least_direct_gap_at": "zone-boundary point k = (0, 1, 0)", "band_gap_with_spin_orbit_eV": null}, "ground_state": {"method": "r²SCAN", "program": "dft", "energy_above_hull_meV_per_atom": 21, "band_gap_eV": 1.29, "band_gap_with_spin_orbit_eV": 1.21, "magnetic_order": "ferromagnetic", "kind_of_order_is_decided_in_this_method": false}, "notes_on_the_results": {"notes": ["Both edges belong to the majority spin.", "HSE06 with spin–orbit coupling isn't set up here for magnets. The change that the coupling makes in r²SCAN would leave a gap of 3.12 eV, but what it does to this partly filled shell there needn't hold in HSE06.", "The remaining notes are on the crystal's structure and ground state.", "The magnetic order is undecided, since the lowest states are too close to rank with confidence.", "The gap depends on the order: in r²SCAN and on the same k-points, another state, with opposed spins and no net moment, has a gap that is 0.05 eV wider."]}, "run_times": {"this_property": ["HSE06 single point with band energies, 2 runs (16 atoms, 45 k-points, bands at 6 k-points, spin-polarised): 11 to 13 min each on 16 vCPUs (Intel Xeon).", "PBEsol+U single point, 2 runs (16 atoms, 12 k-points, spin-polarised): 17 s to 1.9 min each on 4 vCPUs (Intel Xeon).", "PBEsol+U search for the lowest filling of the orbitals (16 atoms, 12 k-points, spin-polarised, light settings): 4.0 min on 4 vCPUs (Intel Xeon).", "Together these used 6.7 vCPU-hours."]}}